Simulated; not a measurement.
{"formula": "BaFeCl4", "space_group": "I4_122", "property": "refractive index and optical absorption", "method": {"name": "r²SCAN+U+rVV10 by independent particles, moved to HSE06's gap, without excitons, local fields, phonons or spin–orbit coupling", "program": "dft", "known_error": "We have no test on magnets, and in our tests on 54 other crystals with direct gaps over 1.2 eV, it missed the refractive index measured below the gap by 3% on average."}, "notes": ["In a magnet one shift for all transitions is crude, and those within an ion's own shell, which colour many such crystals, are missing.", "The onsets share the error of HSE06's gap. In our tests on 44 magnetic insulators of 3d metals, HSE06 missed the measured gap, mostly an edge of absorption, by 0.7 eV on average, and was usually too wide.", "Coordinates of k are in the reciprocal axes of the conventional cell.", "The remaining notes are on the crystal's structure and ground state.", "In our tests on five chlorides and bromides, the gap in r²SCAN with a U was up to 1.5 eV too narrow.", "r²SCAN+U+rVV10 can choose the wrong magnetic order, or give one to a crystal that really has none.", "With a U, an order of the d orbitals can distort a crystal far more than it really does."], "values": {"refractive_index_at_long_wavelengths": 1.67, "electronic_permittivity": 2.78, "refractive_index_at_589_nm": 1.69, "refractive_index_at_589_nm_by_polarisation": {"across c": 1.68, "along c": 1.72}, "birefringence_at_long_wavelengths": 0.036, "birefringence_at_589_nm": 0.039, "abbe_number": 37, "onset_of_direct_absorption_at_1_per_μm_eV": 4.01, "onset_above_band_gap_eV": 0.36, "onset_of_direct_absorption_at_10_per_μm_eV": 5.55, "direct_absorption_at_589_nm_per_μm": 0, "efficiency_of_an_ideal_solar_cell_0.5_μm_thick_by_direct_absorption_percent": 0.0}, "structure": {"cell": {"a": 9.629, "c": 8.294}, "sites": [["Ba", "4a", 0, 0, 0], ["Fe", "4b", 0, 0, 0.5], ["Cl", "16g", 0.0068, 0.1839, 0.3211]], "relaxed_in": "r²SCAN+U+rVV10 (U = 2.5 eV on Fe)", "starting_structure": "a calculated one from the Alexandria database"}, "ground_state": {"method": "r²SCAN+U+rVV10", "program": "dft", "energy_above_hull_meV_per_atom": 82, "magnetic_order": "antiferromagnetic"}, "notes_on_the_results": {"notes": ["Every transition is moved up by 0.70 eV, which makes the least direct gap 3.72 eV, as in HSE06. The band gap in HSE06 is 3.65 eV, and without phonons nothing is absorbed between the two.", "The transition across r²SCAN+U+rVV10's least direct gap, at a point near k = (0.44, 0.44, 0.42), is forbidden or nearly so: its Kane energy 2|p|²/m is under 0.01 eV. No transition at that point up to 3.0 eV higher has a mean Kane energy of 1 eV.", "Some polarisation reaches 1 per μm at 4.00 eV, and at 4.10 eV all of them do, a spread of 0.10 eV. By axis, it is first reached at 4.00 eV across c and 4.10 eV along c.", "Up to 11 eV, the mean ε₂, smoothed by 0.1 eV, has peaks of 0.20 at 4.1 eV, 0.78 at 5.9 eV and 4.3 at 9.0 eV.", "The remaining notes are on the crystal's structure and ground state.", "The crystal's relaxation began in space group I4_1/amd with 12 atoms in the primitive cell, and didn't keep that symmetry."]}, "run_times": {"this_property": ["HSE06 single point with band energies (12 atoms, 3×3×3 k-mesh, bands at 5 k-points, spin-polarised): 94 s on 16 vCPUs (Intel Xeon).", "r²SCAN+U+rVV10 single point with independent-particle optics (12 atoms, 5×5×5 k-mesh, 141 bands, k·p interpolation between the k-points, spin-polarised): 2.3 min on 16 vCPUs (Intel Xeon).", "r²SCAN+U+rVV10 single point with independent-particle optics (12 atoms, 5×5×5 k-mesh, 1 k-point for the optics, 48 empty bands, spin-polarised): 83 s on 16 vCPUs (Intel Xeon).", "Together these used 85 vCPU-minutes."]}}